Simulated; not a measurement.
{"formula": "Al2Ge2O7", "space_group": "P2_1/c", "property": "orbital make-up of the electronic states", "method": {"name": "r²SCAN, with Löwdin's projections of the states", "program": "our DFT code", "known_error": "In our tests on 61 crystals, our DFT code and VASP agreed within 0.05 eV on a centre and 1 point on a share nine times in ten, but another choice of orbitals often changes a share by 10 to 60% of itself, and typically moves a centre by 0.1 eV, or by 0.3 for an early metal's d and 0.7 for a metal's p."}, "notes": ["Our DFT code projects the states on free atoms' orbitals, made orthogonal by Löwdin's method, and our own script averages over energy, so counts and shares are approximate.", "A shell's centre is the mean energy of the middle 80% of its filled states, over all its element's atoms, and its marks are the means around their 10% and 90% points. Its count includes its share of the bonds, so a formally empty shell has one too.", "What a shell has below the lowest energy that is counted, as in the 2s bands of N, O and F, is left out, so its count can be short.", "Energies are from the valence-band top, and states are counted down to −12 eV, or −17 for Ge 4s. A shell may have gaps between its marks, so its centre is a mean and needn't be a level. Weight in a distant band can pull a mark far out, and the centre too.", "The shares of the highest filled and the lowest empty state are means over any states that are degenerate with them. Those within 0.3 eV can differ, since a flatter band nearby can outweigh that state.", "The remaining notes are on the crystal's structure and ground state.", "The gap in r²SCAN is typically 20 to 30% too narrow, by our tests."], "caution": "Some of these results are doubtful; see the notes after them.", "values": {"filled_shells": {"Al 3p": {"electrons_per_atom": 0.6, "centre_eV": -3.73, "lower_mark_eV": -5.9, "upper_mark_eV": -1.8}, "Ge 4s": {"electrons_per_atom": 0.5, "centre_eV": -7.63, "lower_mark_eV": -8.7, "upper_mark_eV": -4.6}, "Ge 4p": {"electrons_per_atom": 1.0, "centre_eV": -4.37, "lower_mark_eV": -6.3, "upper_mark_eV": -2.1}, "O 2p": {"electrons_per_atom": 5.1, "centre_eV": -2.65, "lower_mark_eV": -6.1, "upper_mark_eV": -0.5}}, "shares_within_0.3_eV_of_the_valence_band_top_percent": {"O 2p": 97, "Al 3p": 1, "Ge 4p": 1, "the rest": 2}, "shares_within_0.3_eV_of_the_conduction_band_bottom_percent": {"Ge 4s": 34, "O 2p": 10, "Al 3p": 3, "Ge 4p": 1, "the rest": 52}, "shares_of_the_highest_filled_state_percent": {"O 2p": 97, "the rest": 2}, "shares_of_the_lowest_empty_state_percent": {"Ge 4s": 36, "O 2p": 7, "the rest": 56}}, "structure": {"cell": {"a": 4.972, "b": 9.604, "c": 5.405, "beta": 104.47}, "sites": [["Al", "4e", 0.335, 0.1912, 0.6622], ["Ge", "4e", 0.1613, 0.6017, 0.3199], ["O", "2a", 0, 0, 0], ["O", "4e", 0.1016, 0.2194, 0.3303], ["O", "4e", 0.3067, 0.0092, 0.6436], ["O", "4e", 0.4306, 0.7113, 0.4969]], "relaxed_in": "r²SCAN", "starting_structure": "a calculated one from the Alexandria database"}, "ground_state": {"method": "r²SCAN", "program": "our DFT code", "energy_above_hull_meV_per_atom": 73, "magnetic_order": "none"}, "notes_on_the_results": {"notes": ["The rest of the states lies in shells that aren't named, such as most elements' outer s, or in no orbital, as between the atoms. At the conduction-band bottom it is so large that the named shells are a poor description.", "The remaining notes are on the crystal's structure and ground state.", "Another structure of this formula, a measured one (COD 1001676) in space group C2/c, lies 45 meV per atom below the crystal."]}, "run_times": {"this_property": ["Our DFT code, r²SCAN single point with density of states (22 atoms, 75 k-points, 792-point k-mesh for the density of states): 35 s on 16 vCPUs (AMD EPYC)."]}}